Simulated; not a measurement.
{"property": "adsorption energy beyond DFT", "adsorbate": "HNMe2", "adsorbate_name": "dimethylamine", "adsorbate_formula": "C2H7N", "surface": "bare monoclinic HfO₂(-111)", "series": ["Adsorption of ammonia and the methylamines on bare monoclinic HfO₂(-111), changing the number of methyl groups", "Adsorption of the secondary amines on bare monoclinic HfO₂(-111), changing the alkyl groups", "Adsorption of HNMe2 on bare oxides, changing the oxide", "Adsorption of HNMe2 on bare HfO₂, changing its form and face", "Adsorption of HNMe2 on monoclinic HfO₂(-111), changing how the surface is ended"], "definition": "The energy of the slab with one adsorbate, less those of the relaxed clean slab and the free adsorbate, so that a negative one means binding. It has no zero-point, thermal or spin–orbit term.", "slab": "The slab was cut from the bulk crystal, with 3 trilayers, of which the lowest is held. Its back is bare and relaxed. Its cell has 72 O and 36 Hf, and one adsorbate on one side, which is 0.76 per nm².", "structures": "A value beyond DFT is from single points on r²SCAN+rVV10's lattice and structures, and not at its own minimum. The structure with the adsorbate is the lowest found in which it stays whole, from poses that learned potentials proposed. Its N is bonded to 1 Hf of the surface.", "methods": {"RPA": "Exact exchange and the RPA's correlation on PBEsol's orbitals, with PAW, cutoffs of 570 eV for the orbitals and 200 eV for the response, and the DFT code's own corrections for that cutoff and for the mesh. It takes the whole slab, without spin, in a cell 22 Å high, with the Γ point, and the free adsorbate in a box. rSE adds renormalised single excitations.", "the functionals": "Plane-wave PAW DFT, with a dipole correction and Gaussian smearing of 0.01 eV, extrapolated to none. r²SCAN+rVV10 relaxed the slabs at a cutoff of 570 eV with the Γ point. rev-vdW-DF2, RPBE-D3, HSE06-D3 and ωB97M-V are self-consistent single points on those structures, at 510 eV (570 for ωB97M-V). D3 is the dftd3 library's, with zero damping for RPBE and Becke–Johnson damping for HSE06. The free adsorbate is in a box, at Γ, relaxed from a conformer that the learned potential OrbMol chose. The DFT code's cutoffs are the middle of a smooth edge, and its single points have its search for lower electronic states. The slab's runs have no spin, and that with the adsorbate was tested for a magnetic state."}, "known_errors": {"beyond DFT": "This sort of face and adsorbate is unchecked against measurements. Against 13 measured energies of small molecules on bare TiO₂, RPA+rSE erred by 0.23 eV (29%) on average, nearly all by binding too strongly, which missed our marks; RPA erred by 0.06 eV (8%) on average, which met our marks; r²SCAN+rVV10 erred by 0.14 eV (18%) in the same cases. rSE can overshoot in bonds to a metal with an empty d shell. In 76 adsorptions on covalent faces, mostly weak ones (with a median of 0.4 eV), correcting a cluster to CCSD(T) moved RPA+rSE by 0.03 eV (6%) on average, and the RPA alone lay 0.09 eV (17%) from the result. In tests of convergence alone, a finer mesh or a higher response cutoff moved the RPA by 0.01 eV (1%) on average.", "the functionals": "Against 25 measured energies of small molecules on bare MgO, TiO₂ and ZnO, r²SCAN+rVV10 passed our check. It missed them by 0.12 eV on average (20% of their mean), always binding too strongly, and changes between like cases by 0.08 eV (23%). The other methods' errors in the energies were 9% in rev-vdW-DF2, 17% in RPBE-D3, 24% in HSE06-D3 and 19% in ωB97M-V. In 76 adsorptions of molecules on silicon and, less often, its oxide and nitride, mostly weak ones, the mean differences from our values corrected to CCSD(T) were 8% (0.05 eV) for r²SCAN+rVV10, 10% for rev-vdW-DF2, 12% for ωB97M-V, 15% for RPBE-D3 and 17% for HSE06-D3. In 70 random cases, two searches that were at least as thorough as this one differed by over 0.05 eV in five (by up to 1.2 eV, or about 50%), and in a sixth only one of them found a minimum with the molecule whole. So a lower structure is missed in a few per cent or more. In 25 cases, 1.3 to 2 times the area moved the energy by 0.02 eV on average (1%), and 0.19 at most. In 27 cases on nine crystalline faces, a slab half as thick again moved it by 0.01 eV on average (1%) and 0.08 at most, but on rutile TiO₂(110) the thickness moved it by up to 0.3 eV (12%)."}, "adsorption_energy_eV": {"RPA+rSE": -1.72, "RPA": -1.56, "r²SCAN+rVV10": -1.68, "rev-vdW-DF2": -1.5, "RPBE-D3": -1.46, "HSE06-D3": -1.67, "ωB97M-V": -1.74}, "agreement": "All the methods agree on the sign.", "parts_of_RPA+rSE_eV": {"without_correlation": -0.6, "RPA_correlation": -0.96, "single_excitations": -0.16}, "structure": {"about": "In Å, from the slab's nearest atom, with z along the outward normal.", "cell_ang": [[11.87, 0.0, 0.0], [-4.945, 11.033, 0.0], [0.0, 0.0, 30.0]], "adsorbate": ["C -2.66 -2.67 2.08", "N -1.47 -2.65 1.20", "C -0.38 -3.43 1.78", "H -3.44 -2.05 1.65", "H -3.03 -3.69 2.15", "H -2.42 -2.30 3.08", "H -1.15 -1.68 1.10", "H 0.54 -3.24 1.22", "H -0.61 -4.50 1.73", "H -0.20 -3.15 2.82"], "nearest_atoms_of_the_slab": ["O 0.00 0.00 0.00", "Hf -2.08 -3.00 -1.06", "O -2.71 -0.84 -0.54", "O -0.05 -2.42 -1.26", "O -0.84 -4.75 -0.97", "O -3.28 -4.58 -0.43", "Hf 1.07 -4.21 -1.48", "O 2.93 -4.61 -0.56", "O -0.60 -7.28 -0.01", "Hf -1.48 0.95 -0.93", "Hf 1.13 -0.75 -1.46", "O -6.21 -3.62 0.00", "Hf -2.12 -6.42 -0.92", "Hf -4.55 -0.51 -1.46", "O -4.09 -2.53 -1.90", "O 2.98 -0.85 -0.45", "O 2.31 -2.64 -2.17"]}, "run_times": ["the RPA on PBEsol's orbitals, in the DFT code, 2 runs (108 to 118 atoms): 64 to 72 s each on one H200.", "the RPA on PBEsol's orbitals, for the free adsorbate, in the DFT code (10 atoms): 26 s on one H100."]}